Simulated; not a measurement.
{"formula": "TaCu2Zn", "space_group": "P4mm", "property": "Bader charges", "method": {"name": "r²SCAN, with Bader's analysis of the density", "program": "our DFT code", "known_error": "In our tests on over 100 crystals, our DFT code's and VASP's mean charges of an element differed by 0.01 e in the median, and by about 0.3 e at most, in perchlorates, where our DFT code's match a calculation with all the electrons."}, "notes": ["Sites are numbered by element in the order of the structure's list, and are given only where an element's atoms differ by 0.05 e or more.", "A Bader charge is not an oxidation state: in a salt it's usually smaller, and in an alloy it also counts how the atoms share the space.", "Our own script averages the atoms' charges, and gives any maximum of the density on a bond between two like atoms of a non-metal or metalloid to those atoms.", "Electrons between the atoms, as in an electride, count as an atom's unless the density has a maximum there.", "The values leave out spin–orbit coupling."], "structure": {"cell": {"a": 2.847, "c": 6.718}, "sites": [["Ta", "1a", 0, 0, 0], ["Cu", "1a", 0, 0, 0.4854], ["Cu", "1b", 0.5, 0.5, 0.2695], ["Zn", "1b", 0.5, 0.5, 0.7102]], "relaxed_in": "r²SCAN", "starting_structure": "a calculated one from the Alexandria database"}, "values": {"mean_charges_e": {"Ta": 0.7, "Cu": -0.26, "Zn": -0.18}, "charges_of_unlike_sites_e": {"Cu1": -0.12, "Cu2": -0.4}, "mean_basin_volumes_Å3": {"Ta": 15.8, "Cu": 12.6, "Zn": 13.4}}, "ground_state": {"method": "r²SCAN", "program": "our DFT code", "energy_above_hull_meV_per_atom": 90, "magnetic_order": "none"}, "run_times": {"this_property": ["Our DFT code, r²SCAN single point with Bader charges (4 atoms, 3,584 k-points): 63 s on 4 vCPUs (Intel Xeon)."]}}